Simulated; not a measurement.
{"material": "amorphous Hf₂Nb₂O₉ on GaN", "family": "amorphous insulators on GaN and silicon carbide", "design": {"channel": "GaN", "host": "Hf", "guest": "Nb", "share": 0.5, "nitrogen": 0}, "what": "one periodic stack of amorphous Hf₂Nb₂O₉ and GaN(0001), with two interfaces", "formula": "Ga120Hf16Nb16H18N120O81", "method": "Quenched from the melt with the learned potential PET-MAD, and partly relaxed in r²SCAN with the channel's inner planes held. The barriers use this stack's line-up, HSE06 edges for the channel, and dielectric-dependent PBE0 edges for the vibrating glass. The channel is two mirrored halves, whose backs are capped with hydrogen and face each other across a gap.", "check_against_measurements": {"summary": "Barriers for holes were compared with 18 photoemission values from three groups, mostly of simple oxides on GaN. A change of insulator within one group's values was 0.63 eV off, against 1.03 eV for predicting no change, but among the metal oxides alone it was hardly better than predicting no change. Barriers for electrons failed the same check (1.6 eV off, no better than no change), and oxynitrides, the interface's own dipole and the other properties are unchecked.", "properties": {"barrier for holes": {"bar": "missed, with an error in a change of 0.63 eV, where 0.5 was allowed and predicting no change gives 1.03", "least_change_taken_as_resolved": "0.65 eV"}}, "failed": {"barrier for electrons": "an error in a change of 1.63 eV, against a bar of 0.50 and 1.60 for predicting no change"}}, "known_limit": "Against 12 measured cases on GaN and SiC, ten of this method's conduction edges were within about 0.8 eV, as often high as low. MgO's was about 3 eV too low, and that of an oxide of Al and Ti 1.5 eV too high. So a change in the barrier for electrons between insulators was no better than predicting none.", "caveats": ["By our own rule, a cell is partly crystallised if its cations' strongest Bragg peak is over half a perfect crystal's. Glassy ones have 0.15 to 0.4 of it, and some lie between.", "The hybrid's gaps of these glasses can miss those of real films by about 2 eV either way. Silica's is 9.9 eV against a measured 8.9 (Afanas'ev and Stesmans, 2000), and MgO's barriers on GaN are 2.3 eV for holes and 0.1 for electrons, against a measured 1.2 and 2.8 (Supardan and colleagues, 2019)."], "against_photoemission": "This very pair wasn't compared. In the check's HfO₂ on GaN, the barrier for holes is 0.31 eV above the median of 2 series of measurements (whose values span 1.3 eV). This design may miss by another amount.", "quench_ps": 13.8, "partly_crystallised": false, "strongest_bragg_peak_of_the_cations": 0.289, "barriers_ev": {"electrons": 1.525, "holes": 0.801}, "r2scan_gap_at_one_k_point_ev": 2.258, "largest_force_left_ev_angstrom": 0.074, "structure_from_learned_potential": {"lattice_angstrom": [[9.567, 5.524, 0.0], [-9.567, 5.524, 0.0], [0.0, 0.0, 46.452]], "sites_fractional": [["Ga", 0.9979, 0.4981, 0.6027], ["Ga", 0.159, 0.8326, 0.6056], ["Ga", 0.0037, 0.0057, 0.6048], ["Ga", 0.1672, 0.3328, 0.6047], ["Ga", 0.3309, 0.6649, 0.6033], ["Ga", 0.3337, 0.1672, 0.6027], ["Ga", 0.4997, 0.5002, 0.6031], ["Ga", 0.6632, 0.8325, 0.6036], ["Ga", 0.499, 0.9976, 0.6013], ["Ga", 0.6663, 0.3327, 0.6034], ["Ga", 0.8299, 0.6646, 0.6006], ["Ga", 0.8326, 0.1689, 0.6057], ["N", 0.1644, 0.6686, 0.5912], ["N", 0.3283, 0.9963, 0.5905], ["N", 0.1679, 0.1679, 0.5899], ["N", 0.3318, 0.4989, 0.5898], ["N", 0.4973, 0.8303, 0.5892], ["N", 0.5006, 0.3342, 0.59], ["N", 0.6635, 0.6673, 0.5896], ["N", 0.8334, 0.0011, 0.5915], ["N", 0.6671, 0.1661, 0.5897], ["N", 0.8312, 0.4975, 0.5889], ["N", 0.9972, 0.8367, 0.5901], ["N", 0.0006, 0.3313, 0.5905], ["Ga", 0.1666, 0.6675, 0.5485], ["Ga", 0.332, 0.999, 0.5482], ["Ga", 0.1665, 0.167, 0.548], ["Ga", 0.3328, 0.4995, 0.5481], ["Ga", 0.4998, 0.8325, 0.5476], ["Ga", 0.5004, 0.3335, 0.5479], ["Ga", 0.6658, 0.6669, 0.5476], ["Ga", 0.8337, 0.0006, 0.5488], ["Ga", 0.6676, 0.1669, 0.5479], ["Ga", 0.8329, 0.499, 0.5474], ["Ga", 0.0005, 0.8348, 0.548], ["Ga", 0.0002, 0.3324, 0.5484], ["N", 0.0, 0.5, 0.5343], ["N", 0.1667, 0.8333, 0.5343], ["N", 0.0, 0.0, 0.5343], ["N", 0.1667, 0.3333, 0.5343], ["N", 0.3333, 0.6667, 0.5343], ["N", 0.3333, 0.1667, 0.5343], ["N", 0.5, 0.5, 0.5343], ["N", 0.6667, 0.8333, 0.5343], ["N", 0.5, 0.0, 0.5343], ["N", 0.6667, 0.3333, 0.5343], ["N", 0.8333, 0.6667, 0.5343], ["N", 0.8333, 0.1667, 0.5343], ["Ga", 0.0, 0.5, 0.4922], ["Ga", 0.1667, 0.8333, 0.4922], ["Ga", 0.0, 0.0, 0.4922], ["Ga", 0.1667, 0.3333, 0.4922], ["Ga", 0.3333, 0.6667, 0.4922], ["Ga", 0.3333, 0.1667, 0.4922], ["Ga", 0.5, 0.5, 0.4922], ["Ga", 0.6667, 0.8333, 0.4922], ["Ga", 0.5, 0.0, 0.4922], ["Ga", 0.6667, 0.3333, 0.4922], ["Ga", 0.8333, 0.6667, 0.4922], ["Ga", 0.8333, 0.1667, 0.4922], ["N", 0.1667, 0.6667, 0.4784], ["N", 0.3333, 1.0, 0.4784], ["N", 0.1667, 0.1667, 0.4784], ["N", 0.3333, 0.5, 0.4784], ["N", 0.5, 0.8333, 0.4784], ["N", 0.5, 0.3333, 0.4784], ["N", 0.6667, 0.6667, 0.4784], ["N", 0.8333, 1.0, 0.4784], ["N", 0.6667, 0.1667, 0.4784], ["N", 0.8333, 0.5, 0.4784], ["N", 0.0, 0.8333, 0.4784], ["N", 1.0, 0.3333, 0.4784], ["Ga", 0.1667, 0.6667, 0.4363], ["Ga", 0.3333, 1.0, 0.4363], ["Ga", 0.1667, 0.1667, 0.4363], ["Ga", 0.3333, 0.5, 0.4363], ["Ga", 0.5, 0.8333, 0.4363], ["Ga", 0.5, 0.3333, 0.4363], ["Ga", 0.6667, 0.6667, 0.4363], ["Ga", 0.8333, 1.0, 0.4363], ["Ga", 0.6667, 0.1667, 0.4363], ["Ga", 0.8333, 0.5, 0.4363], ["Ga", 0.0, 0.8333, 0.4363], ["Ga", 1.0, 0.3333, 0.4363], ["N", 0.0, 0.5, 0.4225], ["N", 0.1667, 0.8333, 0.4225], ["N", 0.0, 0.0, 0.4225], ["N", 0.1667, 0.3333, 0.4225], ["N", 0.3333, 0.6667, 0.4225], ["N", 0.3333, 0.1667, 0.4225], ["N", 0.5, 0.5, 0.4225], ["N", 0.6667, 0.8333, 0.4225], ["N", 0.5, 0.0, 0.4225], ["N", 0.6667, 0.3333, 0.4225], ["N", 0.8333, 0.6667, 0.4225], ["N", 0.8333, 0.1667, 0.4225], ["Ga", 0.0, 0.5, 0.3804], ["Ga", 0.1667, 0.8333, 0.3804], ["Ga", 0.0, 0.0, 0.3804], ["Ga", 0.1667, 0.3333, 0.3804], ["Ga", 0.3333, 0.6667, 0.3804], ["Ga", 0.3333, 0.1667, 0.3804], ["Ga", 0.5, 0.5, 0.3804], ["Ga", 0.6667, 0.8333, 0.3804], ["Ga", 0.5, 0.0, 0.3804], ["Ga", 0.6667, 0.3333, 0.3804], ["Ga", 0.8333, 0.6667, 0.3804], ["Ga", 0.8333, 0.1667, 0.3804], ["N", 0.1667, 0.6667, 0.3666], ["N", 0.3333, 1.0, 0.3666], ["N", 0.1667, 0.1667, 0.3666], ["N", 0.3333, 0.5, 0.3666], ["N", 0.5, 0.8333, 0.3666], ["N", 0.5, 0.3333, 0.3666], ["N", 0.6667, 0.6667, 0.3666], ["N", 0.8333, 1.0, 0.3666], ["N", 0.6667, 0.1667, 0.3666], ["N", 0.8333, 0.5, 0.3666], ["N", 0.0, 0.8333, 0.3666], ["N", 1.0, 0.3333, 0.3666], ["H", 0.3333, 1.0, 0.3446], ["H", 0.1667, 0.1667, 0.3446], ["H", 0.3333, 0.5, 0.3446], ["H", 0.5, 0.8333, 0.3446], ["H", 0.6667, 0.6667, 0.3446], ["H", 0.6667, 0.1667, 0.3446], ["H", 0.8333, 0.5, 0.3446], ["H", 0.0, 0.8333, 0.3446], ["H", 1.0, 0.3333, 0.3446], ["Ga", 0.9981, 0.4964, 0.999], ["Ga", 0.169, 0.8386, 0.0006], ["Ga", 0.9966, 0.0023, 0.0014], ["Ga", 0.1601, 0.3326, 0.9983], ["Ga", 0.3312, 0.6666, 0.9989], ["Ga", 0.3349, 0.1705, 0.0001], ["Ga", 0.4957, 0.5044, 0.0017], ["Ga", 0.6631, 0.835, 0.0002], ["Ga", 0.4993, 0.9999, 0.0013], ["Ga", 0.6649, 0.3385, 0.0001], ["Ga", 0.8363, 0.6686, 0.0008], ["Ga", 0.8277, 0.1679, 0.0013], ["N", 0.1631, 0.6679, 0.0122], ["N", 0.3334, 0.003, 0.014], ["N", 0.1663, 0.1678, 0.0129], ["N", 0.3256, 0.4979, 0.0141], ["N", 0.4965, 0.8325, 0.0146], ["N", 0.499, 0.3377, 0.0143], ["N", 0.6689, 0.6702, 0.0132], ["N", 0.83, 0.0012, 0.0141], ["N", 0.6622, 0.171, 0.0142], ["N", 0.8339, 0.5013, 0.0139], ["N", 0.0015, 0.8366, 0.0142], ["N", 0.9957, 0.3324, 0.0145], ["Ga", 0.1663, 0.6664, 0.0551], ["Ga", 0.3335, 0.0005, 0.0561], ["Ga", 0.1671, 0.1676, 0.0554], ["Ga", 0.3315, 0.4994, 0.0557], ["Ga", 0.4992, 0.8327, 0.0561], ["Ga", 0.5002, 0.3338, 0.0561], ["Ga", 0.6673, 0.6674, 0.0558], ["Ga", 0.8327, 0.0001, 0.0561], ["Ga", 0.6662, 0.1676, 0.0561], ["Ga", 0.8338, 0.4998, 0.0558], ["Ga", 0.0005, 0.8337, 0.0561], ["Ga", 1.0, 0.3335, 0.0559], ["N", 0.0, 0.5, 0.0697], ["N", 0.1667, 0.8333, 0.0697], ["N", 0.0, 0.0, 0.0697], ["N", 0.1667, 0.3333, 0.0697], ["N", 0.3333, 0.6667, 0.0697], ["N", 0.3333, 0.1667, 0.0697], ["N", 0.5, 0.5, 0.0697], ["N", 0.6667, 0.8333, 0.0697], ["N", 0.5, 0.0, 0.0697], ["N", 0.6667, 0.3333, 0.0697], ["N", 0.8333, 0.6667, 0.0697], ["N", 0.8333, 0.1667, 0.0697], ["Ga", 0.0, 0.5, 0.1118], ["Ga", 0.1667, 0.8333, 0.1118], ["Ga", 0.0, 0.0, 0.1118], ["Ga", 0.1667, 0.3333, 0.1118], ["Ga", 0.3333, 0.6667, 0.1118], ["Ga", 0.3333, 0.1667, 0.1118], ["Ga", 0.5, 0.5, 0.1118], ["Ga", 0.6667, 0.8333, 0.1118], ["Ga", 0.5, 0.0, 0.1118], ["Ga", 0.6667, 0.3333, 0.1118], ["Ga", 0.8333, 0.6667, 0.1118], ["Ga", 0.8333, 0.1667, 0.1118], ["N", 0.1667, 0.6667, 0.1256], ["N", 0.3333, 1.0, 0.1256], ["N", 0.1667, 0.1667, 0.1256], ["N", 0.3333, 0.5, 0.1256], ["N", 0.5, 0.8333, 0.1256], ["N", 0.5, 0.3333, 0.1256], ["N", 0.6667, 0.6667, 0.1256], ["N", 0.8333, 1.0, 0.1256], ["N", 0.6667, 0.1667, 0.1256], ["N", 0.8333, 0.5, 0.1256], ["N", 0.0, 0.8333, 0.1256], ["N", 1.0, 0.3333, 0.1256], ["Ga", 0.1667, 0.6667, 0.1677], ["Ga", 0.3333, 1.0, 0.1677], ["Ga", 0.1667, 0.1667, 0.1677], ["Ga", 0.3333, 0.5, 0.1677], ["Ga", 0.5, 0.8333, 0.1677], ["Ga", 0.5, 0.3333, 0.1677], ["Ga", 0.6667, 0.6667, 0.1677], ["Ga", 0.8333, 1.0, 0.1677], ["Ga", 0.6667, 0.1667, 0.1677], ["Ga", 0.8333, 0.5, 0.1677], ["Ga", 0.0, 0.8333, 0.1677], ["Ga", 1.0, 0.3333, 0.1677], ["N", 0.0, 0.5, 0.1815], ["N", 0.1667, 0.8333, 0.1815], ["N", 0.0, 0.0, 0.1815], ["N", 0.1667, 0.3333, 0.1815], ["N", 0.3333, 0.6667, 0.1815], ["N", 0.3333, 0.1667, 0.1815], ["N", 0.5, 0.5, 0.1815], ["N", 0.6667, 0.8333, 0.1815], ["N", 0.5, 0.0, 0.1815], ["N", 0.6667, 0.3333, 0.1815], ["N", 0.8333, 0.6667, 0.1815], ["N", 0.8333, 0.1667, 0.1815], ["Ga", 0.0, 0.5, 0.2236], ["Ga", 0.1667, 0.8333, 0.2236], ["Ga", 0.0, 0.0, 0.2236], ["Ga", 0.1667, 0.3333, 0.2236], ["Ga", 0.3333, 0.6667, 0.2236], ["Ga", 0.3333, 0.1667, 0.2236], ["Ga", 0.5, 0.5, 0.2236], ["Ga", 0.6667, 0.8333, 0.2236], ["Ga", 0.5, 0.0, 0.2236], ["Ga", 0.6667, 0.3333, 0.2236], ["Ga", 0.8333, 0.6667, 0.2236], ["Ga", 0.8333, 0.1667, 0.2236], ["N", 0.1667, 0.6667, 0.2374], ["N", 0.3333, 1.0, 0.2374], ["N", 0.1667, 0.1667, 0.2374], ["N", 0.3333, 0.5, 0.2374], ["N", 0.5, 0.8333, 0.2374], ["N", 0.5, 0.3333, 0.2374], ["N", 0.6667, 0.6667, 0.2374], ["N", 0.8333, 1.0, 0.2374], ["N", 0.6667, 0.1667, 0.2374], ["N", 0.8333, 0.5, 0.2374], ["N", 0.0, 0.8333, 0.2374], ["N", 1.0, 0.3333, 0.2374], ["H", 0.3333, 1.0, 0.2594], ["H", 0.1667, 0.1667, 0.2594], ["H", 0.3333, 0.5, 0.2594], ["H", 0.5, 0.8333, 0.2594], ["H", 0.6667, 0.6667, 0.2594], ["H", 0.6667, 0.1667, 0.2594], ["H", 0.8333, 0.5, 0.2594], ["H", 0.0, 0.8333, 0.2594], ["H", 1.0, 0.3333, 0.2594], ["O", 0.1078, 0.8251, 0.6449], ["O", 0.868, 0.8303, 0.6848], ["O", 0.4982, 0.5056, 0.6435], ["O", 0.3036, 0.3521, 0.6921], ["O", 0.1285, 0.9655, 0.8506], ["O", 0.343, 0.4711, 0.8431], ["Nb", 0.3468, 0.7788, 0.8821], ["O", 0.6053, 0.0992, 0.7444], ["O", 0.6587, 0.3057, 0.6431], ["O", 0.8558, 0.1422, 0.8632], ["O", 0.7937, 0.1508, 0.962], ["O", 0.9019, 0.6748, 0.8505], ["Nb", 0.6583, 0.9852, 0.935], ["O", 0.9727, 0.4708, 0.6416], ["O", 0.7848, 0.009, 0.7974], ["Hf", 0.6292, 0.2628, 0.8868], ["Nb", 0.0026, 0.1804, 0.7901], ["O", 0.8689, 0.5406, 0.6883], ["Hf", 0.4453, 0.634, 0.931], ["Hf", 0.832, 0.9997, 0.666], ["O", 0.9153, 0.0797, 0.7047], ["O", 0.8349, 0.49, 0.798], ["O", 0.0772, 0.6041, 0.7504], ["Nb", 0.0183, 0.858, 0.9408], ["O", 0.6344, 0.6798, 0.9158], ["Hf", 0.4907, 0.8317, 0.6699], ["O", 0.1159, 0.0134, 0.7053], ["O", 0.8271, 0.0556, 0.9167], ["Nb", 0.3609, 0.5009, 0.666], ["O", 0.8344, 0.1701, 0.6461], ["O", 0.8502, 0.3482, 0.911], ["O", 0.9717, 0.9681, 0.9615], ["O", 0.3764, 0.4267, 0.9115], ["Nb", 0.9156, 0.3162, 0.8495], ["O", 0.9093, 0.7448, 0.7427], ["Hf", 0.7266, 0.5734, 0.8172], ["O", 0.8663, 0.8681, 0.8747], ["O", 0.7801, 0.365, 0.8564], ["Nb", 0.79, 0.3239, 0.7791], ["O", 0.545, 0.4485, 0.799], ["O", 0.0978, 0.424, 0.8614], ["O", 0.9251, 0.325, 0.6983], ["Nb", 0.3752, 0.4517, 0.8037], ["O", 0.8839, 0.2269, 0.7585], ["Hf", 0.9586, 0.2652, 0.9341], ["O", 0.4918, 0.9855, 0.6409], ["Nb", 0.6599, 0.8411, 0.7829], ["O", 0.4512, 0.8469, 0.8524], ["O", 0.6678, 0.381, 0.9603], ["O", 0.3389, 0.0016, 0.8107], ["Hf", 0.0009, 0.0724, 0.8706], ["O", 0.5045, 0.8731, 0.7845], ["O", 0.0741, 0.2504, 0.9001], ["O", 0.3438, 0.6576, 0.643], ["Nb", 0.2498, 0.9431, 0.7115], ["O", 0.024, 0.1289, 0.827], ["O", 0.3409, 0.1637, 0.6428], ["Hf", 0.7421, 0.6652, 0.8854], ["O", 0.642, 0.8445, 0.9608], ["O", 0.4839, 0.5104, 0.9623], ["Nb", 0.319, 0.119, 0.8358], ["O", 0.8222, 0.6475, 0.6398], ["O", 0.1816, 0.3449, 0.7867], ["O", 0.588, 0.0971, 0.9122], ["O", 0.7881, 0.4113, 0.7431], ["O", 0.883, 0.6765, 0.9613], ["Hf", 0.4676, 0.0203, 0.7771], ["Hf", 0.7661, 0.143, 0.7204], ["O", 0.4407, 0.2089, 0.9088], ["O", 0.3694, 0.1862, 0.9603], ["O", 0.6579, 0.8487, 0.6435], ["O", 0.1569, 0.7127, 0.8643], ["O", 0.9343, 0.6885, 0.9088], ["O", 0.6202, 0.2056, 0.7949], ["O", 0.1851, 0.8868, 0.9589], ["Hf", 0.2045, 0.168, 0.6722], ["O", 0.1095, 0.3011, 0.9608], ["Hf", 0.4932, 0.3681, 0.9366], ["O", 0.2295, 0.2181, 0.8667], ["Hf", 0.4978, 0.1374, 0.6663], ["O", 0.7428, 0.7404, 0.7994], ["O", 0.5023, 0.8332, 0.9131], ["Nb", 0.9485, 0.7303, 0.6688], ["O", 0.2907, 0.902, 0.9015], ["O", 0.3592, 0.1367, 0.6945], ["O", 0.3159, 0.2359, 0.8101], ["O", 0.0918, 0.7609, 0.7025], ["Hf", 0.9252, 0.9301, 0.7307], ["Hf", 0.8432, 0.4962, 0.9355], ["O", 0.4602, 0.6255, 0.7888], ["O", 0.501, 0.9996, 0.9615], ["Nb", 0.0542, 0.7981, 0.8717], ["Nb", 0.8408, 0.3625, 0.6693], ["O", 0.6704, 0.4495, 0.9071], ["O", 0.1984, 0.3362, 0.6442], ["O", 0.0171, 0.0597, 0.7635], ["O", 0.442, 0.6545, 0.6912], ["O", 0.6677, 0.2158, 0.6913], ["O", 0.7304, 0.8794, 0.745], ["O", 0.0201, 0.0439, 0.6453], ["O", 0.4919, 0.1976, 0.8546], ["O", 0.2991, 0.9582, 0.7487], ["Nb", 0.9386, 0.5964, 0.7324], ["Nb", 0.2485, 0.39, 0.8789], ["O", 0.6271, 0.5615, 0.8535], ["O", 0.9716, 0.4588, 0.9594], ["O", 0.3093, 0.5946, 0.8954], ["O", 0.0797, 0.9571, 0.9066], ["O", 0.3326, 0.658, 0.9604], ["Hf", 0.3877, 0.0384, 0.9328], ["O", 0.9197, 0.3033, 0.8088], ["O", 0.3884, 0.9245, 0.6899], ["O", 0.6622, 0.9702, 0.6913]]}, "structure_after_r2scan": {"lattice_angstrom": [[9.567, 5.524, 0.0], [-9.567, 5.524, 0.0], [0.0, 0.0, 46.452]], "sites_fractional": [["Ga", 0.9999, 0.498, 0.6023], ["Ga", 0.1618, 0.8333, 0.6058], ["Ga", 0.0061, 0.0063, 0.6051], ["Ga", 0.1699, 0.3337, 0.6051], ["Ga", 0.3334, 0.6652, 0.6038], ["Ga", 0.3359, 0.1675, 0.603], ["Ga", 0.5018, 0.5006, 0.6035], ["Ga", 0.6659, 0.8331, 0.604], ["Ga", 0.5013, 0.9979, 0.6016], ["Ga", 0.6686, 0.333, 0.6034], ["Ga", 0.8328, 0.6651, 0.6014], ["Ga", 0.8349, 0.1683, 0.6057], ["N", 0.1669, 0.669, 0.5912], ["N", 0.3308, 0.9968, 0.5906], ["N", 0.1703, 0.1685, 0.5901], ["N", 0.3345, 0.4998, 0.5899], ["N", 0.4999, 0.8306, 0.5895], ["N", 0.5027, 0.3346, 0.5901], ["N", 0.6664, 0.6677, 0.59], ["N", 0.8356, 0.0009, 0.5914], ["N", 0.6691, 0.1663, 0.5897], ["N", 0.8332, 0.4982, 0.5889], ["N", 0.9996, 0.837, 0.5903], ["N", 0.0029, 0.3313, 0.5904], ["Ga", 0.1671, 0.6677, 0.5486], ["Ga", 0.3323, 0.9991, 0.5483], ["Ga", 0.1669, 0.1671, 0.5483], ["Ga", 0.3331, 0.4996, 0.5482], ["Ga", 0.5, 0.8325, 0.5478], ["Ga", 0.5005, 0.3337, 0.5481], ["Ga", 0.6662, 0.667, 0.548], ["Ga", 0.834, 0.0005, 0.5489], ["Ga", 0.6679, 0.167, 0.548], ["Ga", 0.833, 0.4992, 0.5475], ["Ga", 0.0006, 0.8348, 0.5483], ["Ga", 0.0005, 0.3322, 0.5484], ["N", 0.0, 0.5, 0.5343], ["N", 0.1667, 0.8333, 0.5343], ["N", 0.0, 0.0, 0.5343], ["N", 0.1667, 0.3333, 0.5343], ["N", 0.3333, 0.6667, 0.5343], ["N", 0.3333, 0.1667, 0.5343], ["N", 0.5, 0.5, 0.5343], ["N", 0.6667, 0.8333, 0.5343], ["N", 0.5, 0.0, 0.5343], ["N", 0.6667, 0.3333, 0.5343], ["N", 0.8333, 0.6667, 0.5343], ["N", 0.8333, 0.1667, 0.5343], ["Ga", 0.0, 0.5, 0.4922], ["Ga", 0.1667, 0.8333, 0.4922], ["Ga", 0.0, 0.0, 0.4922], ["Ga", 0.1667, 0.3333, 0.4922], ["Ga", 0.3333, 0.6667, 0.4922], ["Ga", 0.3333, 0.1667, 0.4922], ["Ga", 0.5, 0.5, 0.4922], ["Ga", 0.6667, 0.8333, 0.4922], ["Ga", 0.5, 0.0, 0.4922], ["Ga", 0.6667, 0.3333, 0.4922], ["Ga", 0.8333, 0.6667, 0.4922], ["Ga", 0.8333, 0.1667, 0.4922], ["N", 0.1667, 0.6667, 0.4784], ["N", 0.3333, 1.0, 0.4784], ["N", 0.1667, 0.1667, 0.4784], ["N", 0.3333, 0.5, 0.4784], ["N", 0.5, 0.8333, 0.4784], ["N", 0.5, 0.3333, 0.4784], ["N", 0.6667, 0.6667, 0.4784], ["N", 0.8333, 1.0, 0.4784], ["N", 0.6667, 0.1667, 0.4784], ["N", 0.8333, 0.5, 0.4784], ["N", 0.0, 0.8333, 0.4784], ["N", 1.0, 0.3333, 0.4784], ["Ga", 0.1667, 0.6667, 0.4363], ["Ga", 0.3333, 1.0, 0.4363], ["Ga", 0.1667, 0.1667, 0.4363], ["Ga", 0.3333, 0.5, 0.4363], ["Ga", 0.5, 0.8333, 0.4363], ["Ga", 0.5, 0.3333, 0.4363], ["Ga", 0.6667, 0.6667, 0.4363], ["Ga", 0.8333, 1.0, 0.4363], ["Ga", 0.6667, 0.1667, 0.4363], ["Ga", 0.8333, 0.5, 0.4363], ["Ga", 0.0, 0.8333, 0.4363], ["Ga", 1.0, 0.3333, 0.4363], ["N", 0.0, 0.5, 0.4225], ["N", 0.1667, 0.8333, 0.4225], ["N", 0.0, 0.0, 0.4225], ["N", 0.1667, 0.3333, 0.4225], ["N", 0.3333, 0.6667, 0.4225], ["N", 0.3333, 0.1667, 0.4225], ["N", 0.5, 0.5, 0.4225], ["N", 0.6667, 0.8333, 0.4225], ["N", 0.5, 0.0, 0.4225], ["N", 0.6667, 0.3333, 0.4225], ["N", 0.8333, 0.6667, 0.4225], ["N", 0.8333, 0.1667, 0.4225], ["Ga", 0.0, 0.5, 0.3804], ["Ga", 0.1667, 0.8333, 0.3804], ["Ga", 0.0, 0.0, 0.3804], ["Ga", 0.1667, 0.3333, 0.3804], ["Ga", 0.3333, 0.6667, 0.3804], ["Ga", 0.3333, 0.1667, 0.3804], ["Ga", 0.5, 0.5, 0.3804], ["Ga", 0.6667, 0.8333, 0.3804], ["Ga", 0.5, 0.0, 0.3804], ["Ga", 0.6667, 0.3333, 0.3804], ["Ga", 0.8333, 0.6667, 0.3804], ["Ga", 0.8333, 0.1667, 0.3804], ["N", 0.1667, 0.6667, 0.3666], ["N", 0.3333, 1.0, 0.3666], ["N", 0.1667, 0.1667, 0.3666], ["N", 0.3333, 0.5, 0.3666], ["N", 0.5, 0.8333, 0.3666], ["N", 0.5, 0.3333, 0.3666], ["N", 0.6667, 0.6667, 0.3666], ["N", 0.8333, 1.0, 0.3666], ["N", 0.6667, 0.1667, 0.3666], ["N", 0.8333, 0.5, 0.3666], ["N", 0.0, 0.8333, 0.3666], ["N", 1.0, 0.3333, 0.3666], ["H", 0.3333, 1.0, 0.3446], ["H", 0.1667, 0.1667, 0.3446], ["H", 0.3333, 0.5, 0.3446], ["H", 0.5, 0.8333, 0.3446], ["H", 0.6667, 0.6667, 0.3446], ["H", 0.6667, 0.1667, 0.3446], ["H", 0.8333, 0.5, 0.3446], ["H", 0.0, 0.8333, 0.3446], ["H", 1.0, 0.3333, 0.3446], ["Ga", 0.9996, 0.4953, 0.9991], ["Ga", 0.17, 0.8378, 0.0004], ["Ga", 0.9977, 0.0007, 0.0011], ["Ga", 0.1609, 0.3309, 0.9983], ["Ga", 0.3322, 0.6648, 0.9986], ["Ga", 0.3365, 0.1692, 0.9999], ["Ga", 0.4966, 0.5025, 0.0015], ["Ga", 0.6639, 0.8328, 0.0002], ["Ga", 0.5007, 0.9986, 0.0013], ["Ga", 0.6664, 0.3378, 0.0002], ["Ga", 0.8378, 0.6673, 0.0005], ["Ga", 0.829, 0.1667, 0.0011], ["N", 0.1648, 0.6673, 0.0122], ["N", 0.3349, 0.0019, 0.014], ["N", 0.1676, 0.1662, 0.0129], ["N", 0.327, 0.4965, 0.014], ["N", 0.4976, 0.8309, 0.0145], ["N", 0.5003, 0.3366, 0.0142], ["N", 0.67, 0.6684, 0.0131], ["N", 0.8311, 0.9997, 0.0139], ["N", 0.6636, 0.1699, 0.0141], ["N", 0.8354, 0.5005, 0.014], ["N", 0.0025, 0.8354, 0.0142], ["N", 0.9968, 0.3309, 0.0145], ["Ga", 0.1665, 0.6664, 0.055], ["Ga", 0.3336, 0.0005, 0.056], ["Ga", 0.1672, 0.1674, 0.0553], ["Ga", 0.3316, 0.4992, 0.0556], ["Ga", 0.4993, 0.8325, 0.056], ["Ga", 0.5002, 0.3337, 0.0559], ["Ga", 0.6675, 0.6671, 0.0556], ["Ga", 0.8328, 0.9999, 0.0559], ["Ga", 0.6663, 0.1676, 0.056], ["Ga", 0.8339, 0.4999, 0.0557], ["Ga", 0.0005, 0.8335, 0.056], ["Ga", 0.0, 0.3333, 0.0559], ["N", 0.0, 0.5, 0.0697], ["N", 0.1667, 0.8333, 0.0697], ["N", 0.0, 0.0, 0.0697], ["N", 0.1667, 0.3333, 0.0697], ["N", 0.3333, 0.6667, 0.0697], ["N", 0.3333, 0.1667, 0.0697], ["N", 0.5, 0.5, 0.0697], ["N", 0.6667, 0.8333, 0.0697], ["N", 0.5, 0.0, 0.0697], ["N", 0.6667, 0.3333, 0.0697], ["N", 0.8333, 0.6667, 0.0697], ["N", 0.8333, 0.1667, 0.0697], ["Ga", 0.0, 0.5, 0.1118], ["Ga", 0.1667, 0.8333, 0.1118], ["Ga", 0.0, 0.0, 0.1118], ["Ga", 0.1667, 0.3333, 0.1118], ["Ga", 0.3333, 0.6667, 0.1118], ["Ga", 0.3333, 0.1667, 0.1118], ["Ga", 0.5, 0.5, 0.1118], ["Ga", 0.6667, 0.8333, 0.1118], ["Ga", 0.5, 0.0, 0.1118], ["Ga", 0.6667, 0.3333, 0.1118], ["Ga", 0.8333, 0.6667, 0.1118], ["Ga", 0.8333, 0.1667, 0.1118], ["N", 0.1667, 0.6667, 0.1256], ["N", 0.3333, 1.0, 0.1256], ["N", 0.1667, 0.1667, 0.1256], ["N", 0.3333, 0.5, 0.1256], ["N", 0.5, 0.8333, 0.1256], ["N", 0.5, 0.3333, 0.1256], ["N", 0.6667, 0.6667, 0.1256], ["N", 0.8333, 1.0, 0.1256], ["N", 0.6667, 0.1667, 0.1256], ["N", 0.8333, 0.5, 0.1256], ["N", 0.0, 0.8333, 0.1256], ["N", 1.0, 0.3333, 0.1256], ["Ga", 0.1667, 0.6667, 0.1677], ["Ga", 0.3333, 1.0, 0.1677], ["Ga", 0.1667, 0.1667, 0.1677], ["Ga", 0.3333, 0.5, 0.1677], ["Ga", 0.5, 0.8333, 0.1677], ["Ga", 0.5, 0.3333, 0.1677], ["Ga", 0.6667, 0.6667, 0.1677], ["Ga", 0.8333, 1.0, 0.1677], ["Ga", 0.6667, 0.1667, 0.1677], ["Ga", 0.8333, 0.5, 0.1677], ["Ga", 0.0, 0.8333, 0.1677], ["Ga", 1.0, 0.3333, 0.1677], ["N", 0.0, 0.5, 0.1815], ["N", 0.1667, 0.8333, 0.1815], ["N", 0.0, 0.0, 0.1815], ["N", 0.1667, 0.3333, 0.1815], ["N", 0.3333, 0.6667, 0.1815], ["N", 0.3333, 0.1667, 0.1815], ["N", 0.5, 0.5, 0.1815], ["N", 0.6667, 0.8333, 0.1815], ["N", 0.5, 0.0, 0.1815], ["N", 0.6667, 0.3333, 0.1815], ["N", 0.8333, 0.6667, 0.1815], ["N", 0.8333, 0.1667, 0.1815], ["Ga", 0.0, 0.5, 0.2236], ["Ga", 0.1667, 0.8333, 0.2236], ["Ga", 0.0, 0.0, 0.2236], ["Ga", 0.1667, 0.3333, 0.2236], ["Ga", 0.3333, 0.6667, 0.2236], ["Ga", 0.3333, 0.1667, 0.2236], ["Ga", 0.5, 0.5, 0.2236], ["Ga", 0.6667, 0.8333, 0.2236], ["Ga", 0.5, 0.0, 0.2236], ["Ga", 0.6667, 0.3333, 0.2236], ["Ga", 0.8333, 0.6667, 0.2236], ["Ga", 0.8333, 0.1667, 0.2236], ["N", 0.1667, 0.6667, 0.2374], ["N", 0.3333, 1.0, 0.2374], ["N", 0.1667, 0.1667, 0.2374], ["N", 0.3333, 0.5, 0.2374], ["N", 0.5, 0.8333, 0.2374], ["N", 0.5, 0.3333, 0.2374], ["N", 0.6667, 0.6667, 0.2374], ["N", 0.8333, 1.0, 0.2374], ["N", 0.6667, 0.1667, 0.2374], ["N", 0.8333, 0.5, 0.2374], ["N", 0.0, 0.8333, 0.2374], ["N", 1.0, 0.3333, 0.2374], ["H", 0.3333, 1.0, 0.2594], ["H", 0.1667, 0.1667, 0.2594], ["H", 0.3333, 0.5, 0.2594], ["H", 0.5, 0.8333, 0.2594], ["H", 0.6667, 0.6667, 0.2594], ["H", 0.6667, 0.1667, 0.2594], ["H", 0.8333, 0.5, 0.2594], ["H", 0.0, 0.8333, 0.2594], ["H", 1.0, 0.3333, 0.2594], ["O", 0.1169, 0.8281, 0.6451], ["O", 0.8742, 0.8297, 0.685], ["O", 0.5029, 0.5071, 0.6437], ["O", 0.3091, 0.3527, 0.6923], ["O", 0.1318, 0.9568, 0.8502], ["O", 0.3487, 0.4596, 0.8433], ["Nb", 0.3498, 0.7712, 0.8818], ["O", 0.6379, 0.1316, 0.7487], ["O", 0.664, 0.3076, 0.643], ["O", 0.8594, 0.129, 0.8634], ["O", 0.7949, 0.1454, 0.962], ["O", 0.9069, 0.6634, 0.8491], ["Nb", 0.6584, 0.9772, 0.9352], ["O", 0.9758, 0.4713, 0.641], ["O", 0.7922, 0.9968, 0.7961], ["Hf", 0.636, 0.2561, 0.8871], ["Nb", 0.0121, 0.1711, 0.7889], ["O", 0.881, 0.5431, 0.6885], ["Hf", 0.4455, 0.6256, 0.9309], ["Hf", 0.8376, 0.0003, 0.6664], ["O", 0.9192, 0.0767, 0.7053], ["O", 0.8287, 0.4706, 0.7944], ["O", 0.0992, 0.6132, 0.7514], ["Nb", 0.0207, 0.8538, 0.9402], ["O", 0.6335, 0.669, 0.9145], ["Hf", 0.4976, 0.8329, 0.6706], ["O", 0.1227, 0.0107, 0.7047], ["O", 0.8283, 0.0461, 0.9174], ["Nb", 0.3658, 0.5023, 0.6664], ["O", 0.8375, 0.1661, 0.6457], ["O", 0.8519, 0.3406, 0.9117], ["O", 0.9757, 0.9637, 0.9614], ["O", 0.3775, 0.4175, 0.9115], ["Nb", 0.918, 0.2997, 0.848], ["O", 0.9198, 0.7392, 0.7427], ["Hf", 0.7299, 0.5584, 0.816], ["O", 0.8726, 0.8567, 0.8741], ["O", 0.7862, 0.3513, 0.8561], ["Nb", 0.7879, 0.2987, 0.778], ["O", 0.5476, 0.4382, 0.7973], ["O", 0.0992, 0.4097, 0.8605], ["O", 0.9371, 0.3246, 0.6959], ["Nb", 0.3807, 0.4431, 0.8035], ["O", 0.901, 0.2172, 0.7573], ["Hf", 0.9594, 0.2556, 0.9337], ["O", 0.4979, 0.987, 0.6411], ["Nb", 0.6649, 0.8282, 0.7826], ["O", 0.4615, 0.844, 0.8534], ["O", 0.6719, 0.3783, 0.9604], ["O", 0.3457, 0.9916, 0.8115], ["Hf", 0.0075, 0.0622, 0.87], ["O", 0.5133, 0.8693, 0.7814], ["O", 0.0769, 0.2401, 0.9002], ["O", 0.349, 0.6595, 0.6433], ["Nb", 0.2588, 0.9449, 0.712], ["O", 0.0288, 0.1218, 0.8266], ["O", 0.3471, 0.1648, 0.6429], ["Hf", 0.7435, 0.6535, 0.8847], ["O", 0.6422, 0.8351, 0.9608], ["O", 0.4871, 0.5046, 0.9621], ["Nb", 0.3244, 0.1101, 0.8364], ["O", 0.8323, 0.6501, 0.6405], ["O", 0.1902, 0.3351, 0.7857], ["O", 0.5912, 0.0893, 0.9122], ["O", 0.8181, 0.4001, 0.7404], ["O", 0.8851, 0.6728, 0.9612], ["Hf", 0.4788, 0.0197, 0.7789], ["Hf", 0.7842, 0.1555, 0.7199], ["O", 0.4474, 0.203, 0.9091], ["O", 0.3742, 0.1822, 0.9605], ["O", 0.6633, 0.8491, 0.6441], ["O", 0.1632, 0.7073, 0.8635], ["O", 0.9379, 0.682, 0.9084], ["O", 0.6304, 0.1901, 0.8], ["O", 0.1865, 0.8822, 0.9589], ["Hf", 0.2118, 0.1684, 0.6727], ["O", 0.1086, 0.2935, 0.9609], ["Hf", 0.4972, 0.3626, 0.9362], ["O", 0.2326, 0.2073, 0.867], ["Hf", 0.5051, 0.139, 0.6666], ["O", 0.7484, 0.7269, 0.799], ["O", 0.502, 0.8245, 0.9137], ["Nb", 0.9594, 0.7336, 0.6695], ["O", 0.2944, 0.893, 0.902], ["O", 0.3667, 0.1378, 0.6948], ["O", 0.3216, 0.2274, 0.811], ["O", 0.1033, 0.7599, 0.7028], ["Hf", 0.9274, 0.9196, 0.7307], ["Hf", 0.8477, 0.4922, 0.9357], ["O", 0.4672, 0.6212, 0.7909], ["O", 0.5025, 0.9935, 0.9617], ["Nb", 0.055, 0.7871, 0.8707], ["Nb", 0.8457, 0.3675, 0.6691], ["O", 0.6759, 0.4437, 0.9068], ["O", 0.2042, 0.3393, 0.6443], ["O", 0.0266, 0.0478, 0.7632], ["O", 0.4475, 0.6557, 0.6917], ["O", 0.6752, 0.2206, 0.6915], ["O", 0.7332, 0.8578, 0.7446], ["O", 0.0251, 0.0446, 0.6455], ["O", 0.4959, 0.1896, 0.8553], ["O", 0.3183, 0.9687, 0.7486], ["Nb", 0.9563, 0.5939, 0.7334], ["Nb", 0.2505, 0.3806, 0.8786], ["O", 0.6323, 0.5452, 0.8527], ["O", 0.9749, 0.457, 0.9599], ["O", 0.3101, 0.5856, 0.8951], ["O", 0.0847, 0.9527, 0.9062], ["O", 0.3314, 0.6482, 0.9603], ["Hf", 0.3896, 0.0316, 0.9329], ["O", 0.9223, 0.2889, 0.8071], ["O", 0.3981, 0.9283, 0.6903], ["O", 0.6684, 0.975, 0.6919]]}, "definitions": "The barrier for holes is the channel's valence edge less the insulator's, and that for electrons is the insulator's conduction edge less the channel's. By our own rule, the glass's valence edge passes over one filled level for every 20 anions, which in oxides usually puts it 0.2 to 0.7 eV under the highest, and with nitrogen can put it further. Its conduction edge passes over up to as many empty levels that are spread over fewer than ten atoms.", "run_times": ["r²SCAN and HSE06 on the channel's crystal (4 atoms): 11 s on 16 vCPUs (Intel Xeon).", "melt, quench and vibrations of the glass with PET-MAD, 6 runs (104 atoms): 812 to 905 s each on 4 vCPUs (Intel Xeon).", "r²SCAN relaxation of the glass in the DFT code, 6 runs (104 atoms): 256 to 833 s each on 16 vCPUs (AMD EPYC, Intel Xeon).", "levels of the glass in the DFT code, once with HSE06 and twice with dielectric-dependent PBE0, 6 runs (104 atoms): 394 to 778 s each on 16 vCPUs (AMD EPYC, Intel Xeon).", "melt and quench of the insulator on the channel with PET-MAD, 10 runs (281 atoms): 867 to 1,239 s each on 16 vCPUs (AMD EPYC, Intel Xeon).", "r²SCAN relaxation of the stack in the DFT code, 10 runs (371 atoms): 460 to 1,117 s each on 16 vCPUs (AMD EPYC, Intel Xeon)."]}